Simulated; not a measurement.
{"subject": "Segregation of O to the coincidence interface of Rh(111) with two sheets of graphene", "series": ["Guests at the coincidence interface of Rh(111) with two sheets of graphene, in which the guest changes", "O at the interfaces of Rh (fcc), in which the other material or the faces that meet changes"], "method": "Plane-wave PAW r²SCAN+rVV10, at a cutoff of 540 eV, with no spin–orbit coupling, zero-point energy or entropy. The periodic cell has 155 sites and one guest for every 0.81 nm² of the interface, 9.7 Å from its images. Its size is fixed, and its second interface, whose atoms are held, is 15.8 Å away across the Rh. The learned potential PET-MAD proposed forms at the interface from 68 starts. r²SCAN+rVV10 relaxed 7 of those forms, mostly the likeliest to be lowest. The perfect crystal, in a cell of 108 sites, was searched likewise. The starts had the guest both on sites and in holes, and an atom that it replaces goes to the perfect crystal. A guest beside a vacancy wasn't tried, and a large one may lie lower there. Nor was it tried on the sites of the C or inside that, where it may lie lower. Relaxations ran to 0.015 eV/Å, looser than the program's default, on 6 k-points with a Gaussian smearing of 0.25 eV. Each energy is a single point on 35 k-points, at a smearing of 0.15 eV, with a search for lower electronic states, extrapolated to no smearing. In those the program solves a few k-points and interpolates to the rest, which isn't its default, and the search's trials take a coarser mesh. The other cells' meshes are about as dense. The other methods are such single points on r²SCAN+rVV10's lowest structures, scaled to their own volume of Rh: rev-vdW-DF2 (510 eV, lengths × 1.0064) and RPBE+D4 (510 eV, lengths × 0.995). Neighbours are an element's atoms up to 1.25 times as far as its nearest. A segregation energy is a form's energy less that of the guest's lowest form in the perfect crystal, so a negative one means that the interface binds it. Whether the guest would dissolve or precipitate isn't tested.", "known_errors": "In our tests on 6 cases at interfaces, twice the area moved the lowest segregation energy by 0.04 eV on average (8% of the mean size, and at most 0.11 eV), and the change in the work of separation by 0.07 eV on average (8% of the mean size, and at most 0.18 eV). Harder searches on other potentials found a form over 0.05 eV lower, in the bulk or at the interface, in none of 20 random cases, and on the faces in 4 of 20. None of those tests had a compound wire or SiO2. ", "lab_check": "Too few measurements could be compared to pass or fail our segregation energies at interfaces. Against the only one, a loosely measured enthalpy at Al's interface with Al₂O₃, r²SCAN bound the guest too weakly, by 57% of the measured size.", "clean_interface": {"method": "r²SCAN+rVV10", "surface_cells_of_wire_and_partner": [13, 16], "angle_between_their_shortest_lattice_vectors_deg": 13.9, "wire_strain_percent": 0, "partner_principal_strains_percent": [-1.6, -1.6], "wire_thickness_A": 15.8, "partner_thickness_A": 6.4, "wire_atoms_in_a_full_layer": 13, "wire_atoms_added_at_the_interface": 0, "wires_outer_layers": [{"atoms": 13, "spacing_from_the_partners_first_layer_A": 3.16}], "pairs_across_the_interface": {"Rh-C": {"shortest_A": 2.91}}, "work_of_separation_J_m2": 0.61, "work_of_parting_one_layer_within_the_wire_J_m2": 5.23, "found_by": "learned potentials' searches over translations and the number of the wire's atoms, with the lowest forms relaxed in r²SCAN+rVV10. The orientation and termination were chosen, and the interface was kept sharp."}, "doubts": ["Some of these results are doubtful; see the notes after them."], "in_the_perfect_crystal": [{"form": "interstitial", "r²SCAN+rVV10": {"nearest_site_of_the_clean_cell_A": 1.64, "guest_to_neighbours_A": {"Rh": [1.9, 1.9, 1.9, 1.9]}, "guest_Voronoi_volume_A3": 10.1, "largest_move_of_the_host_A": 0.26, "guest_Bader_charge_e": -0.87}}, {"form": "in place of Rh", "r²SCAN+rVV10": {"site_without_the_guest": {"neighbours": "12 Rh at a mean 2.68 Å", "Voronoi_volume_A3": 13.6}, "guest_off_that_site_A": 1.01, "guest_to_neighbours_A": {"Rh": [1.98, 1.98, 1.98]}, "guest_Voronoi_volume_A3": 12.8, "largest_move_of_the_host_A": 0.07, "guest_Bader_charge_e": -0.8, "above_the_lowest_eV": 0.31}}], "at_the_interface": [{"form": "interstitial, 0.5 Å from the plane", "such_places_per_nm2": 1.24, "r²SCAN+rVV10": {"nearest_site_of_the_clean_cell_A": 1.9, "guest_to_neighbours_A": {"Rh": [1.95, 1.96, 1.96], "C": [2.46, 2.73, 2.74, 2.74]}, "guest_Voronoi_volume_A3": 12.6, "largest_move_of_the_host_A": 0.23, "guest_Bader_charge_e": -0.84, "segregation_energy_eV": -3.02}}, {"form": "interstitial, 0.5 Å from the plane", "such_places_per_nm2": 3.71, "r²SCAN+rVV10": {"nearest_site_of_the_clean_cell_A": 1.88, "guest_to_neighbours_A": {"Rh": [1.95, 1.95, 1.96], "C": [2.45, 2.61, 2.72, 2.91]}, "guest_Voronoi_volume_A3": 12.4, "largest_move_of_the_host_A": 0.4, "guest_Bader_charge_e": -0.84, "segregation_energy_eV": -2.94}}, {"form": "interstitial, 0.5 Å from the plane", "such_places_per_nm2": 1.24, "r²SCAN+rVV10": {"nearest_site_of_the_clean_cell_A": 1.88, "guest_to_neighbours_A": {"Rh": [1.95, 1.95, 1.95]}, "guest_Voronoi_volume_A3": 12.3, "largest_move_of_the_host_A": 0.29, "guest_Bader_charge_e": -0.83, "segregation_energy_eV": -2.85}}, {"form": "interstitial, 0.5 Å from the plane", "such_places_per_nm2": 3.71, "r²SCAN+rVV10": {"nearest_site_of_the_clean_cell_A": 1.86, "guest_to_neighbours_A": {"Rh": [1.94, 1.95, 1.95], "C": [2.46, 2.64, 2.83, 2.83]}, "guest_Voronoi_volume_A3": 12.5, "largest_move_of_the_host_A": 0.26, "guest_Bader_charge_e": -0.83, "segregation_energy_eV": -2.85}}, {"form": "interstitial, 0.5 Å from the plane", "such_places_per_nm2": 3.71, "r²SCAN+rVV10": {"nearest_site_of_the_clean_cell_A": 1.85, "guest_to_neighbours_A": {"Rh": [1.95, 1.95, 1.95], "C": [2.52, 2.62, 2.74, 2.87, 3.04, 3.07, 3.09]}, "guest_Voronoi_volume_A3": 12.3, "largest_move_of_the_host_A": 0.3, "guest_Bader_charge_e": -0.83, "segregation_energy_eV": -2.82}}, {"form": "interstitial, 0.5 Å from the plane", "such_places_per_nm2": 3.71, "r²SCAN+rVV10": {"nearest_site_of_the_clean_cell_A": 1.84, "guest_to_neighbours_A": {"Rh": [1.93, 1.95, 1.95], "C": [2.49, 2.53, 2.87, 2.9, 3.01, 3.11]}, "guest_Voronoi_volume_A3": 12.3, "largest_move_of_the_host_A": 0.43, "guest_Bader_charge_e": -0.83, "segregation_energy_eV": -2.73}}], "lowest_form": {"segregation_energy_eV": {"r²SCAN+rVV10": -3.02, "rev-vdW-DF2": -2.97, "RPBE+D4": -3.36}, "agreement": "The methods agree on the sign. In r²SCAN+rVV10, rev-vdW-DF2 and RPBE+D4 the interface binds the guest. They span 0.39 eV, or 12% of the largest."}, "cohesion": {"method": "The cell is parted between its two materials by 13 Å of vacuum, with a dipole correction, and relaxed. The change in the work of separation is the guest's energy on the faces less that in its lowest form at the interface (Rice and Wang's measure), so a positive one strengthens it and a negative one embrittles it. This is ideal brittle parting, with no plasticity, and it matters only as far as the guest gathers there. r²SCAN+rVV10 relaxed 4 of the potential's forms on the faces. The two materials stay joined at the cell's second interface.", "lab_check": "This sort missed its lab check, of the sign of a guest's effect on adhesion. With the guest in the lowest form that counted on either face, r²SCAN (in some cases r²SCAN+rVV10) had the right sign in 12 of 13 cases where it lowers a measured adhesion, and in 6 of 11 where it raises one (3 of 11 before we found values on oxides' faces unsound, and stopped counting them). With the guest kept on the wire's face those were 9 of 13 and 9 of 11. Most of the measurements are loose, and a bare face can be far more reactive than a real one.", "doubts": ["Some of these results are doubtful; see the notes after them."], "with_the_guest_on_the_face_of_the_wire": {"form": "added, 1.3 Å beyond the outermost plane of the face of Rh", "r²SCAN+rVV10": {"guest_to_neighbours_A": {"Rh": [1.98, 1.98, 1.98]}, "largest_move_of_the_host_A": 0.41, "guest_Bader_charge_e": -0.79, "change_in_work_function_eV": 0.16, "segregation_energy_eV": -3.33}, "change_in_work_of_separation_eV_per_guest": {"r²SCAN+rVV10": -0.31, "rev-vdW-DF2": -0.28, "RPBE+D4": -0.45}, "at_this_coverage": {"r²SCAN+rVV10": {"J_m2": -0.06, "percent_of_the_clean_work": -10.1}}, "agreement": "The methods agree on the sign. In r²SCAN+rVV10, rev-vdW-DF2 and RPBE+D4 it lowers the work of separation of the interface. They span 0.17 eV, or 38% of the largest."}, "with_the_guest_on_the_face_of_the_other_material": {"form": "added, 1.6 Å beyond the outermost plane of the face of C", "r²SCAN+rVV10": {"guest_to_neighbours_A": {"C": [1.45, 1.45]}, "largest_move_of_the_host_A": 0.62, "guest_Bader_charge_e": -0.86, "change_in_work_function_eV": 0.56, "segregation_energy_eV": -0.03}, "change_in_work_of_separation_eV_per_guest": {"r²SCAN+rVV10": 2.99, "rev-vdW-DF2": 2.82, "RPBE+D4": 2.66}, "at_this_coverage": {"r²SCAN+rVV10": {"J_m2": 0.59, "percent_of_the_clean_work": 97.2}}, "agreement": "The methods agree on the sign. In r²SCAN+rVV10, rev-vdW-DF2 and RPBE+D4 it raises the work of this parting, which isn't the easiest. They span 0.33 eV, or 11% of the largest."}, "notes_on_the_results": {"doubts": ["The host's moves on the faces count from a stored cell, which moves by up to 0.5 Å with no guest.", "In r²SCAN+rVV10, on the faces, the cell without the guest is magnetic, which may be an artefact.", "In RPBE+D4, on the faces, the program questioned a state or an energy (dispersion_reference_change)."]}}, "structure": {"about": "The lowest form at the interface, relaxed in r²SCAN+rVV10, in Å, from the guest outwards. The interface is normal to z.", "cell": [[9.375, 2.32, 0.0], [-6.696, 6.959, 0.0], [0.0, 0.0, 22.198]], "atoms": "O 0.00 0.00 0.00; Rh -1.41 0.80 -1.09; Rh 1.40 0.82 -1.09; Rh 0.01 -1.62 -1.10; C 0.01 0.02 2.46; C -1.00 -0.95 2.36; C 1.35 -0.37 2.35; C -0.33 1.37 2.35; C -0.66 -2.30 2.22; C -2.33 -0.57 2.22; C 1.68 -1.72 2.22; C -1.66 1.76 2.22; C 2.35 0.59 2.22; C 0.67 2.33 2.22; Rh 0.01 3.14 -1.14; Rh -2.72 -1.57 -1.13; Rh 2.72 -1.58 -1.14; C 0.68 -2.69 2.20; C -2.67 0.79 2.20; C 2.01 1.95 2.20; Rh 0.00 1.55 -3.30; Rh -1.34 -0.78 -3.30; Rh 1.34 -0.77 -3.30; C -3.34 -1.53 2.03; C -1.66 -3.27 2.03; C 3.01 -2.11 2.03; C 3.68 0.21 2.03; C -2.00 3.10 2.03; C 0.34 3.68 2.03; Rh -2.68 3.08 -1.14; Rh -1.33 -3.86 -1.14; Rh 4.01 0.78 -1.14; Rh -4.02 0.78 -1.14; Rh 2.68 3.09 -1.14; Rh 1.34 -3.87 -1.14; Rh -2.67 1.54 -3.28; Rh 2.67 1.54 -3.28; Rh 0.01 -3.09 -3.28; C -3.00 -2.88 1.95; C 4.02 -1.14 1.95; C 1.01 -4.04 2.11; C -4.01 1.17 2.11; C -1.33 -4.62 2.02; C -4.68 -1.14 2.02; C 3.35 -3.46 2.02; Rh -1.34 3.86 -3.29; Rh -2.68 -3.09 -3.29; Rh 4.02 -0.77 -3.29; Rh -4.02 -0.77 -3.29; Rh 1.34 3.87 -3.29; Rh 2.68 -3.10 -3.29; C -5.02 0.21 2.09; C -4.35 2.53 2.09; Rh 0.00 0.00 -5.45; Rh 5.36 -1.55 -1.12; C 0.01 0.00 5.76; C 5.36 -1.53 1.86; C -1.35 0.39 5.72; C 1.02 0.97 5.72; C 0.34 -1.37 5.72; C -0.66 2.71 5.28; C -2.01 -1.94 5.28; C -1.67 1.75 5.46; C 2.69 -0.78 5.28; C -0.68 -2.33 5.46; C 2.36 0.57 5.46; C -2.35 -0.60 5.47; C 0.67 2.33 5.47; C 1.70 -1.74 5.47; Rh -2.68 0.00 -5.45; Rh 1.35 2.32 -5.45; Rh -1.34 2.32 -5.45; Rh 1.34 -2.32 -5.45; Rh -1.34 -2.33 -5.45; Rh 2.69 0.00 -5.45; Rh -5.35 1.54 -3.31; C -1.00 4.05 5.02; C -3.00 -2.90 5.02; C 4.02 -1.16 5.02; C -3.68 -0.21 5.46; C 1.67 3.29 5.46; C 2.03 -3.09 5.46; C -3.00 2.14 5.48; C -0.35 -3.67 5.48; C 3.36 1.53 5.48; C 5.70 -2.89 1.95; C -6.36 0.59 2.11; C -4.00 1.15 5.74; C 3.00 2.89 5.74; C 1.01 -4.05 5.74; C 5.03 -0.19 5.02; C 4.35 -2.52 5.02; C -3.34 3.48 5.28; C -1.34 -4.64 5.28; C 4.69 1.15 5.28; Rh 4.02 -2.32 -5.45; Rh -4.03 2.33 -5.47; C -6.69 1.95 2.09; Rh -5.34 0.00 -5.47; Rh 5.36 0.00 -5.45; Rh -1.33 0.77 -7.65; Rh 0.00 -1.55 -7.65; Rh 1.34 0.77 -7.65; C -5.35 1.54 5.79; Rh -1.35 0.76 7.99; Rh 1.34 0.79 7.99; Rh 0.02 -1.55 7.99; Rh -2.67 -1.54 -7.65; Rh 0.01 3.09 -7.65; Rh 2.68 -1.55 -7.65; C 6.71 -1.94 5.02; Rh -2.67 -1.57 8.06; Rh -0.01 3.10 8.06; Rh 2.70 -1.54 8.06; Rh -2.67 3.09 -7.64; Rh -4.01 0.77 -7.65; Rh -1.34 -3.87 -7.64; Rh 4.02 0.77 -7.64; Rh 2.68 3.09 -7.65; Rh 1.34 -3.87 -7.65; Rh 6.70 -2.32 -5.45; Rh -6.70 2.30 -5.47; Rh -4.00 0.79 8.00; Rh 2.69 3.07 8.00; Rh 1.32 -3.86 8.00; Rh -2.68 3.11 8.07; Rh -1.35 -3.88 8.07; Rh 4.04 0.76 8.07; Rh 5.36 -1.55 -7.65; Rh 5.36 -1.55 8.09; Rh 0.00 1.54 -9.84; Rh -1.34 -0.78 -9.84; Rh 1.34 -0.78 -9.84; Rh 0.00 0.00 10.19; Rh -2.67 1.54 -9.83; Rh 2.68 1.54 -9.83; Rh 0.00 -3.09 -9.83; Rh -2.68 0.01 10.19; Rh 1.36 2.32 10.19; Rh 1.34 -2.33 10.19; Rh -1.33 2.30 10.20; Rh -1.32 -2.31 10.20; Rh 2.67 0.00 10.20; Rh -4.01 -0.78 -9.84; Rh 1.34 3.86 -9.83; Rh -1.33 3.86 -9.84; Rh -2.68 -3.09 -9.84; Rh 2.68 -3.09 -9.84; Rh 4.02 -0.78 -9.84; Rh -4.02 2.31 10.20; Rh 4.01 -2.33 10.21; Rh -5.35 1.54 -9.84; Rh -5.35 0.01 10.20; Rh 5.36 0.01 10.21; Rh -6.68 2.31 10.20; Rh 6.71 -2.33 10.21"}, "notes_on_the_results": {"doubts": ["In RPBE+D4, at the interface, the program questioned a state or an energy (dispersion_reference_change)."]}, "run_times": ["r²SCAN+rVV10 stresses of the perfect crystal, for its lattice, in the DFT code (1 atoms): 10 s on 16 vCPUs (AMD EPYC).", "relaxations with the learned potential PET-MAD, which propose the guest's sites, 3 runs (108 to 155 atoms): 94 to 553 s each on 16 vCPUs (AMD EPYC, Intel Xeon).", "r²SCAN+rVV10 relaxation, 13 runs (108 to 156 atoms): 217 to 4,268 s each on 8 vCPUs (AMD EPYC, Intel Xeon).", "r²SCAN+rVV10 single point, with a search for lower electronic states, in the DFT code, 5 runs (108 to 156 atoms): 548 to 3,541 s each on 16 vCPUs (AMD EPYC).", "rev-vdW-DF2 stresses of the perfect crystal, for its lattice, in the DFT code (1 atoms): 8 s on 16 vCPUs (AMD EPYC).", "rev-vdW-DF2 single point, with a search for lower electronic states, in the DFT code, 2 runs (108 to 109 atoms): 411 to 552 s each on 16 vCPUs (Intel Xeon).", "RPBE+D4 stresses of the perfect crystal, for its lattice, in the DFT code (1 atoms): 10 s on 16 vCPUs (AMD EPYC).", "RPBE+D4 single point, with a search for lower electronic states, in the DFT code, 2 runs (108 to 109 atoms): 257 to 302 s each on 16 vCPUs (AMD EPYC).", "r²SCAN+rVV10 single point, with a search for lower electronic states, in the DFT code, 6 runs (155 to 156 atoms): 98 to 169 s each on one H200.", "rev-vdW-DF2 single point, with a search for lower electronic states, in the DFT code, 3 runs (155 to 156 atoms): 26 to 41 s each on one H200.", "RPBE+D4 single point, with a search for lower electronic states, in the DFT code, 3 runs (155 to 156 atoms): 23 to 44 s each on one H200.", "r²SCAN+rVV10 relaxation (155 atoms): 27 s on one H200.", "r²SCAN+rVV10 relaxation, 6 runs (155 to 156 atoms): 866 to 1,560 s each on 16 vCPUs (AMD EPYC, Intel Xeon, Intel Xeon 6975P-C).", "r²SCAN+rVV10 relaxation (155 atoms): 26 s on one H100.", "r²SCAN+rVV10 single point, with a search for lower electronic states, in the DFT code, 3 runs (156 atoms): 1,191 to 2,108 s each on 32 vCPUs (AMD EPYC, Intel Xeon).", "rev-vdW-DF2 single point, with a search for lower electronic states, in the DFT code, 2 runs (156 atoms): 355 to 444 s each on 32 vCPUs (AMD EPYC, Intel Xeon).", "RPBE+D4 single point, with a search for lower electronic states, in the DFT code, 2 runs (156 atoms): 417 to 517 s each on 32 vCPUs (AMD EPYC)."]}